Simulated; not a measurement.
{"formula": "Sc2RuZn3", "space_group": "R-3m", "property": "surface energy and work function", "of": {"face": "(1 0 -1 1)", "terminations": ["Sc, with Zn at 0.53 Å beneath it as cut", "RuZn2, with Sc at 1.55 Å beneath it as cut"]}, "method": {"name": "r²SCAN on a slab", "program": "dft", "known_error": "In our r²SCAN tests, work functions were 0.2 eV too low on average and up to 0.7 (37 faces of 16 crystals), and five elements' mean surface energies within 21% of measurement; compounds' are untested."}, "notes": ["The surface stress is rough: in our test on one face of a metal, it went from 0.8 to 1.9 N/m with the mesh and the thickness.", "The slab's two sides differ, so its energy and stress are their means, and any pair of numbers is in the order of the terminations.", "The slab is bare and stoichiometric. A learned potential (PET-OMat) chose its cut and starting positions, from which r²SCAN relaxed it, with its middle held. A reconstruction may have been missed, and no other thickness was tried."], "structure": {"cell": {"a": 5.074, "c": 13.049}, "sites": [["Sc", "6c", 0, 0, 0.3729], ["Ru", "3a", 0, 0, 0], ["Zn", "9d", 0.5, 0, 0.5]], "relaxed_in": "r²SCAN", "starting_structure": "a calculated one from the Alexandria database", "slab": {"atoms": 24, "thickness_A": 16.7, "surface_cell": {"a": 5.07, "b": 5.24, "gamma": 118.9}}}, "values": {"mean_surface_energy_J_per_m2": 1.59, "work_function_eV": [3.71, 4.54], "mean_tensile_surface_stress_averaged_over_directions_N_per_m": 0.8, "outer_atoms_move_out_from_slab_middle_A": [{"Sc": -0.21}, {"Zn": 0.05, "Ru": -0.34}]}, "ground_state": {"method": "r²SCAN", "program": "dft", "energy_above_hull_meV_per_atom": 6, "magnetic_order": "none"}, "notes_on_the_results": {"notes": ["The cut breaks 25.8 Sc–Zn (3.03 to 3.06 Å), 12.9 Sc–Ru (2.97 Å), 8.6 Zn–Zn (2.54 Å), 4.3 Ru–Zn (2.62 Å) and 4.3 Sc–Sc (3.11 Å) bonds per nm², for the two new faces together.", "Another cut of this face gives 1.59 J/m², as the mean of its two sides.", "Another cut of this face gives 1.63 J/m²."]}, "run_times": {"this_property": ["The learned potential PET-OMat, first guess at the structure, which DFT may not use (6 atoms): 6 s on 4 vCPUs (AMD EPYC).", "The learned potential PET-OMat, screening and relaxations of candidate slabs, 4 runs (at most 112 atoms): from 54 s (1 face) to 2.5 min (12 faces) on 16 vCPUs, summing to 5.4 min.", "r²SCAN relaxation in a fixed cell, 6 runs (cell with vacuum): from 24 s (24 atoms, 64 k-points, 5 steps) to 5.4 min (48 atoms, 35 k-points, 11 steps) on 16 vCPUs, summing to 11 min.", "r²SCAN single point, 6 runs (cell with vacuum): from 28 s (24 atoms, 121 k-points) to 3.2 min (48 atoms, 77 k-points) on 16 vCPUs, summing to 7.7 min.", "r²SCAN single point, 2 runs (6 atoms): 47 s (1,815 k-points) and 97 s (2,178 k-points) on 4 vCPUs (Intel Xeon).", "r²SCAN single point, 2 runs: 54 s (6 atoms, 1,936 k-points) and 1.9 min (12 atoms, 1,188 k-points) on 4 vCPUs (Intel Xeon 6975P-C).", "r²SCAN single point (12 atoms, 1,232 k-points): 9 s on one H100 GPU.", "Together these used 6.9 vCPU-hours and 9 s of an H100.", "These runs were for 6 cuts of its faces together."]}}